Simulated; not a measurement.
{"formula": "Al4Sb3As", "space_group": "P-43m", "property": "a dopant's or impurity's charge states, levels and formation energy", "of": {"defect": "I on Sb's site"}, "series": ["Guests on Sb's site in Al4Sb3As (P-43m)", "I on Sb's site in different crystals"], "results": {"r²SCAN+rVV10": {"method": {"name": "r²SCAN+rVV10 supercell at one k-point, searched from several starting structures in PBEsol, corrected for its size, and set against HSE06's band edges, with the energies of the states that are stable or nearly so from a larger supercell of 96 atoms at four k-points", "program": "VASP 6.6.1 for the supercells and the alignment of the band edges, and our DFT code for the host's permittivities, gap in HSE06 and competing phases, with our own scripts for the search, the relaxations and the size correction", "known_error": "As it's run here, against 16 measured levels of s and p elements on a site (12 in Si or Ge), this method was 0.09 eV off on average, or 7% of the gap (34% at worst), where guessing mid-gap is 31% off. That passed our mark. It gave no value for 2 more. The tests of the method as it's run here weren't blind: the calculation, and our rules for which values count, were refined after results on those cases had been seen, though nothing was fitted to them. Formation energies were checked only for 8 interstitial 3d metals in Si, and were 0.43 eV (16%) from measured ones on average, and mostly too low.", "formation_energies": "They are VASP's, all lowered by 0.04 eV, which is our DFT code's difference from it on single points at a charge of +2, each with its own elements. That is because VASP's PAW files here are lighter."}, "values": {"host_band_gap_in_HSE06_eV": 1.42, "stable_charges": [2, 1, 0], "further_charges_may_be_stable": true, "transition_levels": [{"charges": "+2/+1", "above_valence_band_eV": 1.15, "below_conduction_band_eV": 0.27}, {"charges": "+1/0", "above_valence_band_eV": 1.24, "below_conduction_band_eV": 0.19}], "formation_energy_with_fermi_level_at_valence_band_top_eV": {"+2": 0.39, "+1": 1.54, "0": 2.78}, "formation_energy_with_fermi_level_in_mid_gap_eV": 1.81, "growth_for_these_energies": {"favours_the_defect": "most", "chemical_potentials_from_elements_at_0_K_eV": {"I": -1.06, "Sb": -0.48}, "in_equilibrium_with": ["the phases into which the crystal would decompose, in its place", "elemental Al", "I₂ gas at 1000 K and 1 bar", "solid AlSb from the Materials Project"]}, "unpaired_electrons": {"+2": 0, "+1": 1, "0": 0}, "capture_of_a_carrier": {"check_of_the_relaxation_energy": {"method": "r²SCAN+rVV10 in VASP, on its own structures, corrected for each cell's size", "in_the_first_supercell_at_one_k_point_eV": 0.55, "in_96_atoms_with_four_k_points_eV": 0.57}, "charge_before": 1, "captures": "hole", "zero_phonon_line_eV": 1.15, "relaxation_energy_eV": 0.55, "mean_phonon_energy_meV": 18, "huang_rhys_factor": 29.6, "classical_barrier_to_nonradiative_capture_eV": 0.17, "emission_width_at_300_K_eV": 0.4}}, "bader_charges": {"method": "Bader's partition of r²SCAN+rVV10's density in our DFT code, on VASP's structures and spins, in units of e. They are usually much smaller than formal charges.", "by_the_cell's_charge": {"+2": {"guest": -0.82, "atom_that_it_replaces": -1.87, "nearest_neighbours": [{"element": "Al", "count": 4, "mean_charge": 1.89, "in_the_perfect_crystal": 1.91}]}, "+1": {"guest": -0.81, "atom_that_it_replaces": -1.87, "nearest_neighbours": [{"element": "Al", "count": 3, "mean_charge": 1.89, "in_the_perfect_crystal": 1.91}]}, "0": {"guest": -0.81, "atom_that_it_replaces": -1.87, "nearest_neighbours": [{"element": "Al", "count": 3, "mean_charge": 1.89, "in_the_perfect_crystal": 1.91}]}}}, "second_code": {"method": "Our DFT code repeated the stable states in r²SCAN+rVV10 as single points on VASP's structures and spins, with its own PAW files and its own energies of the elements. It then searched each for a lower electronic state, with the spin free and the atoms held. The structures, the band edges, any change in a larger supercell and any hydrogen-like estimate are taken from the first calculation, so those aren't checked.", "levels_above_valence_band": {"(+2/+1)": {"VASP_eV": 1.15, "dft_eV": 1.17, "difference_as_percent_of_the_gap": 1.2}, "(+1/0)": {"VASP_eV": 1.24, "dft_eV": 1.26, "difference_as_percent_of_the_gap": 1.5}}, "formation_energy_from_the_elements_in_mid_gap": {"VASP_eV": 1.27, "dft_eV": 1.23, "difference_as_percent": -2.8}, "search_by_charge": {"+2": "It found no state more than 0.05 eV lower.", "+1": "It found no state more than 0.05 eV lower.", "0": "It found no state more than 0.05 eV lower."}}, "g0w0": {"method": "Our DFT code ran G₀W₀ from r²SCAN, without spin–orbit coupling, on the host's own cell, with a k-mesh of 4×4×4, and on the defect's closed shells, with the supercell's 48 sites and one k-point. A closed shell's quasiparticle gives the level with the atoms held, and our own code corrects that for the cell's size, taking its charge as a point. VASP's energy of the relaxation that follows is added where an electron leaves, and subtracted where one arrives. A level that takes several electrons at once is the mean of its steps. These levels weren't converged in the cell's size or checked against measurements, and a d or f level can depend strongly on the functional from which G₀W₀ starts.", "host's_gap_eV": 1.66, "levels": {"(+2/+1)": {"r²SCAN+rVV10's_level_as_percent_of_HSE06's_gap": 81, "G₀W₀'s_level_above_its_valence_band_eV": 1.28, "as_percent_of_its_gap": 77, "steps": [{"from_charge": 2, "to_charge": 1, "G₀W₀'s_level_with_the_atoms_held_eV": 1.43, "r²SCAN+rVV10's_relaxation_energy_eV": 0.14, "change_in_a_larger_supercell_eV": -0.01}]}, "(+1/0)": {"r²SCAN+rVV10's_level_as_percent_of_HSE06's_gap": 87, "G₀W₀'s_level_above_its_valence_band_eV": 1.27, "as_percent_of_its_gap": 76, "steps": [{"from_charge": 0, "to_charge": 1, "G₀W₀'s_level_with_the_atoms_held_eV": 0.98, "r²SCAN+rVV10's_relaxation_energy_eV": 0.3, "change_in_a_larger_supercell_eV": -0.01}]}}}}, "HSE06": {"method": {"name": "HSE06 supercell at one k-point, with the atoms relaxed from where r²SCAN+rVV10 left them after a search in PBEsol, and corrected for its size, with r²SCAN+rVV10's changes of energy in a larger supercell of 96 atoms at four k-points", "program": "Our DFT code, after the semilocal runs in VASP 6.6.1, with our own scripts for the search, the relaxations and the size correction", "known_error": "As it's run here, against 18 measured levels of s and p elements on a site (13 in Si or Ge), this method was 0.08 eV off on average, or 9% of the gap (36% at worst), and mostly too high, where guessing mid-gap is 32% off. That passed our mark. The tests of the method as it's run here weren't blind: the calculation, and our rules for which values count, were refined after results on those cases had been seen, though nothing was fitted to them."}, "values": {"host_band_gap_eV": 1.42, "stable_charges": [2, 1, 0], "further_charges_may_be_stable": true, "transition_levels": [{"charges": "+2/+1", "above_valence_band_eV": 1.17, "below_conduction_band_eV": 0.26}, {"charges": "+1/0", "above_valence_band_eV": 1.19, "below_conduction_band_eV": 0.24}], "capture_of_a_carrier": {"check_of_the_relaxation_energy": {"method": "r²SCAN+rVV10 in VASP, on its own structures, corrected for each cell's size", "in_the_first_supercell_at_one_k_point_eV": 0.55, "in_96_atoms_with_four_k_points_eV": 0.57}, "charge_before": 1, "captures": "hole", "zero_phonon_line_eV": 1.17, "relaxation_energy_eV": 0.57, "mean_phonon_energy_meV": 19, "huang_rhys_factor": 29.5, "classical_barrier_to_nonradiative_capture_eV": 0.16, "emission_peak_if_radiative_eV": 0.6, "emission_width_at_300_K_eV": 0.41}}}, "DD-RSH-CAM": {"method": {"name": "DD-RSH-CAM supercell at one k-point, with the atoms relaxed from where r²SCAN+rVV10 left them after a search in PBEsol, and corrected for its size, with r²SCAN+rVV10's changes of energy in a larger supercell of 96 atoms at four k-points", "program": "Our DFT code, after the semilocal runs in VASP 6.6.1, with our own scripts for the search, the relaxations and the size correction", "known_error": "As it's run here, against 16 measured levels of s and p elements on a site (13 in Si or Ge), this method was 0.10 eV off on average, or 10% of the gap (42% at worst), and mostly too high, where guessing mid-gap is 31% off. That passed our mark. It gave no value for 2 more. The tests of the method as it's run here weren't blind: the calculation, and our rules for which values count, were refined after results on those cases had been seen, though nothing was fitted to them."}, "values": {"host_band_gap_eV": 1.47, "stable_charges": [2, 0], "further_charges_may_be_stable": true, "transition_levels": [{"charges": "+2/0", "above_valence_band_eV": 1.19, "below_conduction_band_eV": 0.29}]}}}, "formation_energy_from_the_elements_in_mid_gap": {"about": "The guest comes from its element at 0 K, and any atom that it replaces returns to its own, so no compound limits their chemical potentials. The Fermi level is in the middle of HSE06's gap, and each method has its own lowest charge there. The elements have r²SCAN's structures and magnetic orders in each method, but for weak moments and moves worth under 0.05 eV, and any change that r²SCAN found in a larger supercell is added in each. Unless it's noted otherwise, the r²SCAN and rev-vdW-DF2 values are VASP's, shifted by our DFT code's difference from it on single points in r²SCAN. The HSE06 value comes from the same code and supercells as its levels, with no dispersion forces. The rev-vdW-DF2 value comes from single points in VASP on r²SCAN's structures and spins, at each charge within 0.5 eV of the lowest in r²SCAN. HSE06's and rev-vdW-DF2's formation energies haven't been checked against measurements.", "r²SCAN+rVV10": {"program": "VASP, shifted towards our DFT code", "charge": 2, "energy_eV": 1.23}, "HSE06": {"program": "our DFT code", "charge": 2, "energy_eV": 1.35, "by_charge_with_fermi_level_at_valence_band_top_eV": {"+2": -0.08, "+1": 1.09, "0": 2.28}}, "rev-vdW-DF2": {"program": "VASP, shifted towards our DFT code", "charge": 2, "energy_eV": 1.11}, "agreement": {"on_the_sign": "they agree", "spread_eV": 0.24, "spread_as_percent_of_the_mean_size": 20}}, "explaining_quantities": {"about": "These are for the first supercell, and the charges that came out stable, except those whose energy is only an estimate. Each functional relaxes from the last one's structure, and stops once it's predicted to gain under 8 meV more (16 in r²SCAN, after its first step), so distances may be a few hundredths of an Å off its own minimum, or still the last one's. One k-point can split bonds that should be equal, by as much as 6% for a soft centre in a narrow gap, and so a splitting of that size doesn't show a real distortion. A guest's move off its site may be false too. Orbitals are Kohn–Sham ones at the supercell's one k-point, which misses the band edges, and count from that functional's own valence-band top with no correction for the cell's charge, so they aren't transition levels. The nearest atoms needn't all be bonded.", "host_band_edges_on_r²SCAN+rVV10's_structure_with_the_mean_potentials_aligned": {"r²SCAN+rVV10": {"valence_band_top_eV": 0.0, "conduction_band_bottom_eV": 1.13}, "HSE06": {"valence_band_top_eV": -0.26, "conduction_band_bottom_eV": 1.17}}, "host_static_permittivity_in_r²SCAN_principal_values": [11.3, 11.3, 11.3], "r²SCAN+rVV10": {"moments_and_shares": "within VASP's atomic spheres", "nearest_atoms_of_the_replaced_atom_Å": {"Al": [2.65, 2.65, 2.65, 2.65]}, "by_charge": {"+2": {"no_atom_moved_in_this_functional": true, "nearest_atoms_Å": {"Al": [2.89, 2.9, 2.92, 2.92]}, "guest_off_its_site_Å": 0.02, "largest_move_of_a_host_atom_Å": 0.26, "the_cell's_moment_μB": 0, "highest_filled_orbital": {"eV": -0.62, "percent_on_the_guest": 0}, "lowest_empty_orbital": {"eV": 1.37, "percent_on_the_guest": 8}}, "+1": {"no_atom_moved_in_this_functional": true, "nearest_atoms_Å": {"Al": [2.82, 2.86, 2.86, 3.69]}, "guest_off_its_site_Å": 0.05, "largest_move_of_a_host_atom_Å": 1.07, "the_cell's_moment_μB": 1, "moment_on_the_guest_μB": 0.0, "highest_filled_orbital": {"eV": 0.76, "percent_on_the_guest": 2}, "lowest_empty_orbital": {"eV": 1.39, "percent_on_the_guest": 3}}, "0": {"nearest_atoms_Å": {"Al": [2.8, 2.84, 2.93], "Sb": [4.14]}, "guest_off_its_site_Å": 0.05, "largest_move_of_a_host_atom_Å": 1.53, "the_cell's_moment_μB": 0, "highest_filled_orbital": {"eV": 0.74, "percent_on_the_guest": 1}, "lowest_empty_orbital": {"eV": 1.6, "percent_on_the_guest": 6}}}}, "HSE06": {"moments_and_shares": "Hirshfeld's and Voronoi's, in our DFT code", "nearest_atoms_of_the_replaced_atom_Å": {"Al": [2.65, 2.65, 2.65, 2.65]}, "by_charge": {"+2": {"no_atom_moved_in_this_functional": true, "nearest_atoms_Å": {"Al": [2.89, 2.9, 2.91, 2.92]}, "guest_off_its_site_Å": 0.02, "largest_move_of_a_host_atom_Å": 0.26, "the_cell's_moment_μB": 0, "highest_filled_orbital": {"eV": -0.67, "percent_on_the_guest": 0}, "lowest_empty_orbital": {"eV": 1.72, "percent_on_the_guest": 4}}, "+1": {"nearest_atoms_Å": {"Al": [2.81, 2.85, 2.86, 3.77]}, "guest_off_its_site_Å": 0.05, "largest_move_of_a_host_atom_Å": 1.09, "the_cell's_moment_μB": 1, "moment_on_the_guest_μB": 0.01, "highest_filled_orbital": {"eV": 0.89, "percent_on_the_guest": 1}, "lowest_empty_orbital": {"eV": 1.7, "percent_on_the_guest": 2}}, "0": {"nearest_atoms_Å": {"Al": [2.8, 2.85, 2.92], "Sb": [4.17]}, "guest_off_its_site_Å": 0.06, "largest_move_of_a_host_atom_Å": 1.52, "the_cell's_moment_μB": 0, "highest_filled_orbital": {"eV": 0.85, "percent_on_the_guest": 1}, "lowest_empty_orbital": {"eV": 1.94, "percent_on_the_guest": 4}}}}, "DD-RSH-CAM": {"moments_and_shares": "Hirshfeld's and Voronoi's, in our DFT code", "nearest_atoms_of_the_replaced_atom_Å": {"Al": [2.65, 2.65, 2.65, 2.65]}, "by_charge": {"+2": {"no_atom_moved_in_this_functional": true, "nearest_atoms_Å": {"Al": [2.89, 2.9, 2.91, 2.92]}, "guest_off_its_site_Å": 0.02, "largest_move_of_a_host_atom_Å": 0.26, "the_cell's_moment_μB": 0, "highest_filled_orbital": {"eV": -0.66, "percent_on_the_guest": 0}, "lowest_empty_orbital": {"eV": 1.77, "percent_on_the_guest": 4}}, "0": {"nearest_atoms_Å": {"Al": [2.79, 2.84, 2.92], "Sb": [4.15]}, "guest_off_its_site_Å": 0.06, "largest_move_of_a_host_atom_Å": 1.52, "the_cell's_moment_μB": 0, "highest_filled_orbital": {"eV": 0.81, "percent_on_the_guest": 1}, "lowest_empty_orbital": {"eV": 1.99, "percent_on_the_guest": 4}}}}}, "structure": {"host": {"relaxed_in": "r²SCAN+rVV10", "relaxed_by": "our DFT code", "cell": {"a": 6.035}, "sites": [["Al", "4e", 0.2401, 0.2401, 0.2401], ["Sb", "3c", 0, 0.5, 0.5], ["As", "1a", 0, 0, 0]], "starting_structure": "an ordered model of a disordered alloy, made by putting other elements into a structure from the Materials Project or the Crystallography Open Database and relaxing it with the learned potential PET-OMat"}, "defect_in_r²SCAN+rVV10": {"supercell_vectors_Å": [[-6.035, -6.035, 6.035], [-6.035, 6.035, 6.035], [-6.035, 0.0, -12.07]], "the_16_nearest_atoms_from_the_guest_by_charge_Å": {"+2": [["Al", -1.59, -1.7, 1.72], ["Al", 1.58, -1.71, -1.73], ["Al", -1.58, 1.74, -1.73], ["Al", 1.58, 1.74, 1.73], ["Sb", 3.01, -3.0, 0.05], ["Sb", -3.02, -3.0, -0.05], ["Sb", 3.01, 0.06, -3.04], ["Sb", 3.01, -0.02, 3.04], ["Sb", -3.02, -0.02, -3.03], ["As", 0.03, -3.01, 3.04], ["As", -0.04, -3.01, -3.04], ["Sb", -3.02, 0.06, 3.04], ["Sb", 3.02, 3.05, -0.03], ["Sb", -3.02, 3.05, 0.03], ["As", 0.03, 3.06, -3.04], ["As", -0.03, 3.06, 3.05]], "+1": [["Al", 1.45, 1.71, 1.71], ["Al", -1.6, -1.67, 1.68], ["Al", -1.59, 1.69, -1.67], ["Al", 1.98, -2.2, -2.21], ["Sb", 2.96, -3.01, 0.1], ["Sb", 2.95, 0.1, -3.02], ["Sb", 2.95, -0.02, 3.02], ["Sb", 2.96, 3.02, -0.01], ["As", -0.02, -3.02, 3.02], ["Sb", -3.04, -3.01, -0.06], ["As", -0.03, 3.03, -3.04], ["Sb", -3.05, -0.03, -3.03], ["Sb", -3.07, 0.04, 3.03], ["Sb", -3.07, 3.03, 0.03], ["As", -0.12, 3.05, 3.06], ["As", -0.13, -3.08, -3.1]], "0": [["Al", 1.47, 1.67, 1.7], ["Al", -1.55, 1.65, -1.71], ["Al", -1.6, -1.77, 1.7], ["Sb", 2.9, -2.95, 0.09], ["Sb", 2.91, 0.08, -2.96], ["Al", 2.28, -2.49, -2.47], ["Sb", 2.98, 3.0, 0.0], ["Sb", 2.98, -0.04, 3.02], ["Sb", -3.03, 2.99, -0.03], ["Sb", -3.02, -3.06, -0.09], ["As", -0.08, 3.03, 3.05], ["As", -0.01, 3.01, -3.07], ["Sb", -3.06, -0.04, 3.02], ["As", 0.02, -3.06, 3.02], ["Sb", -3.04, -0.06, -3.05], ["As", -0.08, -3.09, -3.09]]}}}, "notes": {"on all the methods": ["Charges from +2 to 0 were calculated, in a supercell of 48 atoms whose images lie 10.5 Å apart. There, at one mean-value k-point, away from Γ, VASP relaxed 35 defect structures with PBEsol, and then, with r²SCAN+rVV10, the best at each charge that the defect held. A relaxation stops, often at its first step in the second functional, once it is predicted to gain under 4 meV more in the first or 8 meV in the second (16 after its first step), and that gain is counted. One that runs out of steps may have up to 50 meV left. The size correction (after Kumagai and Oba) uses a static permittivity of 11.3. Of the structures in PBEsol, 20 began from random distortions, at charges of +2, +1 and 0, and one of these came to no usable end. Where PBEsol left other forms near the best there, the lowest few were relaxed in r²SCAN+rVV10 too. Last, two in PBEsol began from the best structure of a nearby charge. That stage, with its finds carried to nearby charges, lowered the first supercell's own state by 0.14 eV at +1.", "No run was made at a negative charge, since the search stops where PBEsol shows no level of the defect's own for more electrons, so such a state isn't ruled out.", "Only the nearest neighbours are listed, so longer bonds may be left out.", "Every value leaves out spin–orbit coupling, which in r²SCAN+rVV10 narrows the host's gap by 0.18 eV (16%).", "The host was relaxed with its symmetry kept. On a coarser k-mesh that both codes took, VASP's gap with the supercell's PAW files differs from our DFT code's in HSE06 by +0.018 eV (+1.3%), and in DD-RSH-CAM by +0.088 eV (+6.0%). The conduction-band bottom is set by our DFT code's gap, so depths below it from VASP's cells would change by as much against VASP's own.", "DD-RSH-CAM's share of exact exchange comes from the electronic permittivity in r²SCAN, and wasn't made self-consistent. Fitted to the screening in the random-phase approximation on r²SCAN's bands, its inverse range is 1.16 Å⁻¹.", "The search can still miss a lower structure. In 91 settled defects of a random sample, twelve further random starting structures at each charge that they held lowered the least energy at some Fermi level by over 0.1 eV in 11, in r²SCAN's first supercell. The median of those falls was 0.4 eV (17% of the gap), and the largest 1.9 eV. Counting unstable charges too, 27 of 424 states fell by over 0.1 eV. This record's values include no such further random structures.", "At a charge of +1, the stage with random starts replaced the search's earlier state, for a gain of under 0.5 eV. That earlier state didn't go on to any larger supercell or hybrid, where it could be the lower. ", "To scale any error here, 0.1 eV is 7% of this crystal's gap in HSE06. The tests and other runs of ours that the methods' notes cite mostly used earlier builds of the programs."], "on r²SCAN+rVV10": ["Aligned by the mean electrostatic potential, HSE06's valence-band top lies 0.26 eV below r²SCAN+rVV10's, and its conduction-band bottom 0.04 eV above r²SCAN+rVV10's, whose gap is 1.13 eV with the supercell's settings. Unless it is said below, a deep level stays put while those edges move, so its depth changes by that edge's shift.", "With r²SCAN+rVV10, VASP also relaxed the states that are stable or nearly so in a larger supercell, of 96 atoms whose images lie 14.8 Å apart, and corrected them likewise. That changed their energies by −0.06 eV at +2, −0.07 eV at +1 and −0.08 eV at 0. In that cell they and the perfect crystal were last relaxed with four k-points in place of one, which by itself changed their energies by up to 0.06 eV. The results include those changes, while the structures and the relaxation that follows a capture are the first cell's. Any other charge takes the change of the nearest one that was repeated. Counting from the valence-band top, the first cell alone gave (+2/+1) at 1.17 eV; (+1/0) at 1.25 eV.", "At a charge of +2, it has 4 Al at 2.89 to 2.92 Å, where Sb had 4 Al at 2.65 Å. At a charge of +1, with one unpaired electron and 40% of the atoms' spin on one Al, it has 3 Al at 2.82 to 2.86 Å, where Sb had 4 Al at 2.65 Å (of which 1 Al is now 3.69 Å away), and one Al atom has moved 1.1 Å away from the defect's site. At a charge of 0, it has 3 Al at 2.80 to 2.93 Å, where Sb had 4 Al at 2.65 Å (of which 1 Al is now 4.19 Å away), and one Al atom has moved 1.5 Å away from the defect's site.", "These energies put the crystal 26 meV per atom above its competing phases of other formulas, which is within the functional's error, so it is taken as level with them, which narrows the chemical potentials' range or fixes them.", "At a charge of +1 the defect can capture a hole from the valence-band top, which frees 1.15 eV. The atoms then move, by 4.6 amu^½ Å in mass-weighted distance, and give 0.55 eV to phonons, so the emission peaks at 0.61 eV. By the forces that set off that motion, the phonons' mean energy is 18 meV, and so the Huang–Rhys factor is 30. That makes the band 0.24 eV wide at half its height in the cold, and 0.40 eV at 300 K. The two states' parabolas cross 0.17 eV up, which is the classical barrier to capture without light. Any error in HSE06's gap passes into these energies. Stiff modes rule the phonons' mean energy, so the Huang–Rhys factor is a lower bound. In our tests of an earlier version of this method in GaN, emission peaks were 0.15 to 0.9 eV too low, or 4 to 26% of its gap.", "I₂ is taken as no richer than at 1000 K and 1 bar, and all else is at 0 K.", "The charge +1 is stable by only 0.04 eV, which is within this method's error, so it may not be stable at all.", "The chemical potentials rest on energies at 0 K in r²SCAN+rVV10, by our DFT code, of the elements, the host and any competing phases, each relaxed within its symmetry and searched for lower magnetic states in small cells. Those phases were picked from lists of known and predicted crystals by earlier calculations and learned potentials' estimates, so one may have been missed. Unmeasured cells that seem to be only the host with a little of the guest weren't counted."], "on HSE06": ["Our DFT code then relaxed the perfect cell and three of the defect's structures in HSE06, on the same lattice but without dispersion forces. The perfect cell's atoms moved by up to 0.01 Å, which gained 0.00 eV, and the defect's structures were given the same moves beforehand. The valence-band top and the gap of 1.42 eV are HSE06's by our DFT code for the crystal's own cell, whose atoms were relaxed likewise, but on a k-mesh and with its symmetry kept. That hardly changed the gap.", "At each structure's end our DFT code searched for a lower electronic state, with the net spin free. The atoms were held in that search, so it can miss a state that is lower only once they have moved. For the states that count it found none more than 0.03 eV lower.", "With r²SCAN+rVV10, VASP also relaxed the states that are stable or nearly so in a larger supercell, of 96 atoms whose images lie 14.8 Å apart, and corrected them likewise. That changed their energies by −0.06 eV at +2, −0.07 eV at +1 and −0.08 eV at 0. In that cell they and the perfect crystal were last relaxed with four k-points in place of one, which by itself changed their energies by up to 0.06 eV. HSE06 wasn't run in that cell, and its energies at those charges are given the same changes. Any other charge takes the change of the nearest one that was repeated.", "As the Fermi level rises through the gap, the defect's charge goes from +2 to +1, then 0. (+2/+1) lies 1.17 eV above the valence-band top and 0.26 eV below the conduction-band bottom. (+1/0) lies 1.19 eV above the valence-band top and 0.24 eV below the conduction-band bottom. No negative state was found to be stable in the gap.", "Counting from the valence-band top, the study from r²SCAN+rVV10's energies, in the same gap, has (+2/+1) at 1.15 eV; (+1/0) at 1.24 eV.", "At a charge of +2, it has 4 Al at 2.89 to 2.92 Å, where Sb had 4 Al at 2.65 Å. At a charge of +1, with one unpaired electron, it has 3 Al at 2.81 to 2.86 Å, where Sb had 4 Al at 2.65 Å (of which 1 Al is now 3.77 Å away), and one Al atom has moved 1.1 Å away from the defect's site. At a charge of 0, it has 3 Al at 2.80 to 2.92 Å, where Sb had 4 Al at 2.65 Å (of which 1 Al is now 4.21 Å away), and one Al atom has moved 1.5 Å away from the defect's site.", "The defect's own relaxation in HSE06 gained 0.00 eV at +2, 0.01 eV at +1 and 0.00 eV at 0.", "At a charge of +1 the defect can capture a hole from the valence-band top, which frees 1.17 eV. The atoms then move, by 4.6 amu^½ Å in mass-weighted distance, and give 0.57 eV to phonons, so the emission peaks at 0.60 eV. By the forces that set off that motion, the phonons' mean energy is 19 meV, and so the Huang–Rhys factor is 30. That makes the band 0.25 eV wide at half its height in the cold, and 0.41 eV at 300 K. The two states' parabolas cross 0.16 eV up, which is the classical barrier to capture without light. Any error in HSE06's gap passes into these energies. Stiff modes rule the phonons' mean energy, so the Huang–Rhys factor is a lower bound. This hybrid's light, as it's calculated here, wasn't checked against measurement.", "The charge +1 is stable by only 0.01 eV, which is within this method's error, so it may not be stable at all."], "on DD-RSH-CAM": ["Our DFT code then relaxed the perfect cell and three of the defect's structures in DD-RSH-CAM, on the same lattice but without dispersion forces. The perfect cell's atoms hardly moved. The valence-band top and the gap of 1.47 eV are DD-RSH-CAM's by our DFT code for the crystal's own cell, whose atoms were relaxed likewise, but on a k-mesh and with its symmetry kept. That hardly changed the gap. DD-RSH-CAM's share of exact exchange falls from 100% at short range to 10% at long range, which is the inverse of the crystal's electronic permittivity, and is half way between at 0.4 Å.", "At each structure's end our DFT code searched for a lower electronic state, with the net spin free. The atoms were held in that search, so it can miss a state that is lower only once they have moved. For the states that count it found none more than 0.03 eV lower.", "With r²SCAN+rVV10, VASP also relaxed the states that are stable or nearly so in a larger supercell, of 96 atoms whose images lie 14.8 Å apart, and corrected them likewise. That changed their energies by −0.06 eV at +2, −0.07 eV at +1 and −0.08 eV at 0. In that cell they and the perfect crystal were last relaxed with four k-points in place of one, which by itself changed their energies by up to 0.06 eV. DD-RSH-CAM wasn't run in that cell, and its energies at those charges are given the same changes. Any other charge takes the change of the nearest one that was repeated.", "As the Fermi level rises through the gap, the defect's charge goes from +2 to 0. (+2/0) lies 1.19 eV above the valence-band top and 0.29 eV below the conduction-band bottom. It takes more than one electron at once, but there the charge +1 lies 0.00 eV higher, so near that a negative U isn't shown. No negative state was found to be stable in the gap.", "Counting from the valence-band top, the study from r²SCAN+rVV10's energies, in HSE06's gap of 1.4 eV, has (+2/+1) at 1.15 eV; (+1/0) at 1.24 eV. That puts (+2/+1) 0.27 eV and (+1/0) 0.19 eV below HSE06's conduction-band bottom.", "At a charge of +2, it has 4 Al at 2.89 to 2.92 Å, where Sb had 4 Al at 2.65 Å. At a charge of 0, it has 3 Al at 2.79 to 2.92 Å, where Sb had 4 Al at 2.65 Å (of which 1 Al is now 4.20 Å away), and one Al atom has moved 1.5 Å away from the defect's site.", "The defect's own relaxation in DD-RSH-CAM gained 0.00 eV at +2, 0.00 eV at +1 and 0.00 eV at 0.", "The following capture's numbers are only for information, and aren't settled, since one of its two states isn't counted as stable. At a charge of 0 the defect can capture a hole from the valence-band top, which frees 1.18 eV. The atoms then move, by 3.3 amu^½ Å in mass-weighted distance, and give 0.31 eV to phonons, so the emission peaks at 0.87 eV. Of that relaxation, 0.02 eV is the correction for the cell's size, mostly for the ions' polarisation beyond it. The motion and its forces are only those within the cell. By the forces that set off that motion, the phonons' mean energy is 26 meV, and so the Huang–Rhys factor is 12. That makes the band 0.21 eV wide at half its height in the cold, and 0.31 eV at 300 K. The two states' parabolas cross 0.61 eV up, which is the classical barrier to capture without light. Any error in DD-RSH-CAM's gap passes into these energies. This capture is at the level (+1/0), 1.18 eV above the valence-band top and 0.29 eV below the conduction-band bottom. That isn't among the levels above, since the state at a charge of +1 misses being stable by 0.00 eV where it comes nearest. In that state, with one unpaired electron, it has 3 Al at 2.81 to 2.85 Å, where Sb had 4 Al at 2.65 Å (of which 1 Al is now 3.74 Å away), and one Al atom has moved 1.1 Å away from the defect's site."]}, "run_times": ["HSE06 single point, with a search for lower states, in our DFT code, 2 runs (48 atoms): 72 to 87 s each on 8 vCPUs (AMD EPYC, Intel Xeon).", "HSE06 relaxation, with a search for lower states, in our DFT code (48 atoms): 15 s on one H200.", "HSE06 band edges of the host in our DFT code (8 atoms): 7 s on 16 vCPUs (AMD EPYC).", "HSE06 relaxation of the host's own cell in our DFT code (8 atoms): 12 s on 8 vCPUs (Intel Xeon).", "HSE06 band edges of the host in our DFT code (8 atoms): 7 s on 8 vCPUs (AMD EPYC).", "HSE06 relaxation, with a search for lower states, in our DFT code, 3 runs (48 atoms): 131 to 224 s each on 8 vCPUs (AMD EPYC, Intel Xeon).", "DD-RSH-CAM single point, with a search for lower states, in our DFT code, 2 runs (48 atoms): 124 to 170 s each on 8 vCPUs (AMD EPYC, Intel Xeon).", "DD-RSH-CAM relaxation, with a search for lower states, in our DFT code, 4 runs (48 atoms): 78 to 728 s each on 8 vCPUs (AMD EPYC, Intel Xeon).", "DD-RSH-CAM band edges of the host in our DFT code (8 atoms): 8 s on 16 vCPUs (AMD EPYC).", "DD-RSH-CAM relaxation of the host's own cell in our DFT code (8 atoms): 22 s on 8 vCPUs (Intel Xeon).", "DD-RSH-CAM band edges of the host in our DFT code (8 atoms): 44 s on 8 vCPUs (Intel Xeon).", "HSE06 single point of a reference in our DFT code, 2 runs (2 to 4 atoms): 17 to 18 s each on 8 vCPUs (AMD EPYC).", "r²SCAN+rVV10 single point, with a search for lower states, in our DFT code, 4 runs (48 atoms): 59 to 105 s each on 8 vCPUs (AMD EPYC, Intel Xeon).", "r²SCAN+rVV10 single point of a reference in our DFT code, 2 runs (2 to 4 atoms): 7 to 18 s each on 8 vCPUs (Intel Xeon).", "G₀W₀ of the host in our DFT code (8 atoms): 25 s on 16 vCPUs (Intel Xeon).", "G₀W₀ of a doped supercell in our DFT code, 2 runs (48 atoms): 62 to 177 s each on 16 vCPUs (Intel Xeon)."]}